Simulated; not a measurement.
{"formula": "HfNi2Si3", "space_group": "I4/mmm", "property": "electric field gradients and quadrupole couplings", "method": {"name": "r²SCAN", "program": "our DFT code", "known_error": "In our tests on 74 crystals, 83 quadrupole couplings of various elements lay typically 10% from the measured ones, and within 25% four times in five, though small ones can be far off."}, "notes": ["The gradients are for atoms at rest. Vzz is the tensor's principal value of largest size. A coupling is the size of eQVzz/h, for the isotope's tabulated quadrupole moment Q (Stone, IAEA, INDC(NDS)-0833, 2021). A site's number counts its element's sites in the structure's order.", "Spin–orbit coupling is left out, which can move the gradients at and beside Hf. In our tests it moved some heavy elements' by next to nothing, and Bi's in Bi₂Se₃ by over half."], "caution": "Some of these results are doubtful; see the notes after them.", "values": {"sites": {"Hf": {"Vzz_1e21_V_per_m2": 3.83, "asymmetry": 0.0, "Vzz_axis": "along c", "isotope": "177Hf", "quadrupole_coupling_size_MHz": 312, "highest_NQR_line_MHz": 66.9}, "Ni1": {"Vzz_1e21_V_per_m2": -0.51, "asymmetry": 0.0, "isotope": "61Ni", "quadrupole_coupling_size_MHz": 1.99, "highest_NQR_line_MHz": 0.994}, "Ni2": {"Vzz_1e21_V_per_m2": -1.89, "asymmetry": 0.0, "isotope": "61Ni", "quadrupole_coupling_size_MHz": 7.42, "highest_NQR_line_MHz": 3.71}, "Si1": {"Vzz_1e21_V_per_m2": -0.88, "asymmetry": 0.0}, "Si2": {"Vzz_1e21_V_per_m2": 4.38, "asymmetry": 0.24}}}, "structure": {"cell": {"a": 3.762, "c": 23.312}, "sites": [["Hf", "4e", 0, 0, 0.1503], ["Ni", "4d", 0, 0.5, 0.25], ["Ni", "4e", 0, 0, 0.3999], ["Si", "4e", 0, 0, 0.3049], ["Si", "8g", 0, 0.5, 0.0505]], "relaxed_in": "r²SCAN", "starting_structure": "a calculated one, made by putting other elements into a structure from the Materials Project or the Crystallography Open Database and relaxing it with the learned potential PET-OMat"}, "ground_state": {"method": "r²SCAN", "program": "our DFT code", "energy_above_hull_meV_per_atom": 0, "magnetic_order": "none"}, "notes_on_the_results": {"notes": ["The gradient at Ni1 and Ni2 is less sure than the known error says. In our repeats of gradients over 0.3 × 10²¹ V/m² that passed our other checks, our DFT code's and VASP's sizes differed by over a quarter at 17 of 48 sites of Ni and 12 of 44 of Ir, against 4% of all others.", "At Ni1, Ni2, Si1 and Si2, a coarser mesh of k-points may change the gradient by up to a quarter, or by 0.04 × 10²¹ V/m² where it is small."]}, "run_times": {"this_property": ["Our DFT code, r²SCAN single point with electric field gradients (12 atoms, 1,152 k-points): 13 s on 16 vCPUs (AMD EPYC).", "Our DFT code, r²SCAN single point with electric field gradients (12 atoms, 675 k-points): 26 s on 4 vCPUs (AMD EPYC).", "Together these used 5.2 vCPU-minutes."]}}